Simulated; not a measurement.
{"material": "amorphous HfAl₂O₅", "defect": "Sb in place of Hf", "method": "These results are calculated by density functional theory, in the hybrid HSE06 unless a key names another functional. The film is modelled by 6 periodic cells, with no surface, which were chosen from 8 for a low energy and a wide gap. First the learned potential PET-MAD-S 1.6 quenched them from the melt at about 70 K/ps, with springs to keep hot anions from pairing. r²SCAN then aged each by keeping whichever of over 100 local disturbances lowered it, and r²SCAN+rVV10 relaxed it to zero stress. Plain r²SCAN then relaxed its atoms once more. Each site is a random Hf atom of a cell. The film only relaxes about the defect, and isn't melted or annealed with it, so an impurity that was there during growth may be bonded otherwise. Our plane-wave PAW DFT code relaxed each charge at fixed volume and spin, first in r²SCAN (500 eV) from distorted starts and from the neighbouring charges' structures, and then in HSE06 (450 eV) from the best of those, at the k-point (¼, ¼, ¼), with Γ too for the band edges. Spin–orbit coupling and zero-point motion are left out. Charged cells have Kumagai and Oba's correction, and vertical levels that of Gake et al., both in our own code, with the film's dielectric constants from perturbation theory in r²SCAN, at Γ in one to three of its cells.", "known_error": "In our tests, mostly on vacancies, H and main-group guests in oxides and nitrides, a site's thermodynamic level in HSE06 moved by 0.05 eV in VASP at the same structures (root mean square), by 0.2 in a cell four times as large, and by 0.2 with 60% more starts, which moved a mean of six sites by 0.1. Most hardly moved, and a few by 1 eV or more. Those starts moved HSE06's vertical levels by 0.4 eV, and formation energies in both HSE06 and r²SCAN by 0.2, apart from two sites in Si₃N₄. Where we compared them, HSE06's gaps of such cells lay from about 1.5 eV under measured ones (SiO₂ and AlN) to about 1 over (Nb₂O₅), so whether a level near an edge is in a real film's gap isn't settled.", "check_against_measurements": "In HSE06, eleven vertical levels in amorphous oxides were 0.9 eV from measured absorption, photoemission and detrapping energies (root mean square), which misses our bar of 0.6, though an absorption also has the attraction that these leave out. The error in a change was 1.2 eV, against 2.1 for predicting none. HSE06's thermodynamic levels in two silicate glasses failed against redox potentials in melts: under 80% of pairs were in order, and changes were worse than predicting none. A melt compensates each charge and these cells don't, and the errors follow the defect's charge, by about 1 eV for each unit.", "definitions": "A level is the Fermi level at which two relaxed charges are equal in energy, whatever barrier lies between them. A vertical level keeps the atoms of its first charge, and has no attraction between electron and hole. Each method's edges are its own highest filled and lowest empty levels of the same cell with nothing added. They can be tail states, and they and the film's own traps can lie on the miscoordinated atoms that a fast quench leaves. U is the level at which a charge gains an electron less that at which it loses one. It is given only at sites where every carrier is on or beside the defect, and the spin on the Sb changes in both steps with no bond between anions made or broken, so its mean needn't be the difference of the mean levels. A carrier counts as spread if under about half of it lies in a sphere of 15 atoms' volume. So small a cell can't hold a shallow, hydrogen-like state. A state with no unpaired electron is spin-restricted. Each method has its own state of each charge, which is the lowest that it found, except that one with a spread carrier has to be 0.7 eV lower to count, and one with a carrier trapped elsewhere 0.5 eV. Charges that weren't tried can be lower, as the film itself can trap further carriers. A bond is any contact within 0.45 Å of the covalent radii's sum that no third atom bridges at over 80°. Formation energies have the Fermi level at the method's own valence edge, and exchange atoms with rhombohedral Sb and hcp Hf. They leave out what the glass itself gained, where undoing the defect shows a gain. If the Sb held all the change, its formal valence would be the charge plus 4. An atom's spin or share is that in its Voronoi cell.", "charges_tried": ["+1", "0", "−1"], "site": "5 of 6", "place_angstrom": [5.12, 9.12, 1.51], "bonds_of_the_Hf_that_was_there_in_r2scan": "O at 2.04, O at 2.07, O at 2.07, O at 2.08, O at 2.11, O at 2.16 Å", "the_host_cells_atoms_by_number_of_bonds_in_r2scan": {"Al": {"4": 15, "5": 12, "6": 1}, "Hf": {"5": 1, "6": 10, "7": 3}, "O": {"2": 6, "3": 56, "4": 8}}, "structure_before_relaxing_made_from_the_r2scan_host": {"lattice_angstrom": [[10.618, 0.159, -0.004], [0.159, 11.308, 0.23], [-0.005, 0.229, 10.898]], "positions_angstrom": {"Al1": [0.99, 9.96, 5.15], "Al2": [2.52, 11.26, 3.13], "Al3": [4.6, 9.72, 4.42], "Al4": [9.24, 10.96, 9.61], "Al5": [4.25, 2.27, 3.97], "Al6": [3.45, 5.4, 7.94], "Al7": [0.37, 10.29, 1.71], "Al8": [7.95, 9.86, 1.03], "Al9": [1.33, 5.86, 6.26], "Al10": [2.02, 4.98, 10.68], "Al11": [8.77, 0.58, 6.3], "Al12": [4.76, 6.37, 10.6], "Al13": [8.96, 1.45, 0.62], "Al14": [5.3, 5.09, 2.77], "Al15": [1.32, 0.73, 10.4], "Al16": [6.18, 1.04, 2.01], "Al17": [0.28, 8.64, 10.12], "Al18": [4.34, 3.21, 1.13], "Al19": [1.11, 1.17, 5.49], "Al20": [1.08, 3.37, 8.15], "Al21": [9.32, 8.65, 3.55], "Al22": [3.36, 9.65, 9.55], "Al23": [10.14, 5.83, 8.77], "Al24": [3.46, 7.29, 4.1], "Al25": [6.49, 0.38, 4.96], "Al26": [2.28, 7.64, 0.85], "Al27": [2.99, 8.5, 6.92], "Al28": [2.62, 1.19, 8.22], "Hf29": [7.99, 7.47, 10.2], "Hf30": [9.93, 8.75, 7.07], "Hf31": [6.82, 5.94, 7.63], "Hf32": [9.13, 1.92, 3.62], "Hf33": [6.51, 9.34, 7.4], "Hf34": [1.32, 2.82, 2.35], "Hf35": [6.52, 7.05, 4.59], "Hf36": [5.72, 0.67, 9.84], "Hf37": [5.57, 2.73, 7.17], "Hf38": [8.48, 2.88, 8.6], "Hf39": [1.18, 5.87, 3.1], "Hf40": [9.1, 4.32, 5.71], "Hf41": [8.8, 5.41, 2.33], "O42": [9.84, 7.03, 2.91], "O43": [-0.4, 8.75, 5.03], "O44": [10.76, 5.18, 5.09], "O45": [4.16, 9.29, 8.01], "O46": [4.97, 4.94, 0.99], "O47": [6.89, 5.74, 3.03], "O48": [3.45, 5.52, 9.72], "O49": [10.42, 11.64, 10.9], "O50": [6.49, 10.65, 1.79], "O51": [8.18, 5.79, 0.59], "O52": [8.33, 10.14, 6.82], "O53": [2.52, 7.51, 2.63], "O54": [5.89, 7.5, 6.52], "O55": [1.64, 2.17, 9.41], "O56": [6.76, 1.24, 6.45], "O57": [10.59, 6.75, 7.27], "O58": [5.05, 4.78, 7.62], "O59": [10.23, 1.65, 1.87], "O60": [4.64, 5.96, 4.13], "O61": [2.31, 4.28, 3.22], "O62": [3.49, 8.68, 5.24], "O63": [6.07, 6.77, 9.51], "O64": [2.81, 6.82, 7.22], "O65": [4.97, 3.37, 2.82], "O66": [10.62, 11.42, 5.97], "O67": [7.7, 8.43, 4.06], "O68": [5.77, 10.23, 5.6], "O69": [8.99, 0.97, 8.14], "O70": [7.84, 5.96, 5.76], "O71": [7.95, 7.96, 8.06], "O72": [8.13, 0.37, 4.42], "O73": [9.1, 2.97, 10.39], "O74": [4.14, 7.57, 0.55], "O75": [10.39, 9.83, 8.73], "O76": [0.83, 8.78, 0.91], "O77": [2.26, -0.05, 4.84], "O78": [2.14, 8.4, 9.92], "O79": [8.38, 5.52, 8.87], "O80": [8.55, 3.84, 3.77], "O81": [9.14, 2.3, 5.74], "O82": [1.06, 10.2, 3.36], "O83": [5.16, 8.28, 3.45], "O84": [6.88, 8.38, 0.8], "O85": [0.81, 4.68, 9.48], "O86": [9.29, 9.92, 2.24], "O87": [1.63, 1.9, 6.98], "O88": [1.64, 6.0, 0.91], "O89": [4.33, 1.43, 8.38], "O90": [7.76, 1.75, 1.97], "O91": [5.18, 1.71, 0.68], "O92": [10.57, 4.48, 2.12], "O93": [4.48, 10.43, 10.74], "O94": [1.75, 0.12, 1.15], "O95": [4.0, 10.35, 2.89], "O96": [7.82, 0.41, 10.65], "O97": [10.08, 7.26, 9.83], "O98": [0.55, 2.11, 4.11], "O99": [2.31, 11.07, 9.36], "O100": [10.04, 3.94, 7.63], "O101": [2.12, 4.47, 7.22], "O102": [8.93, 9.39, 10.57], "O103": [7.35, 3.9, 7.08], "O104": [2.63, 3.32, 0.68], "O105": [5.53, 1.03, 3.66], "O106": [4.38, 2.61, 5.63], "O107": [2.01, 6.57, 4.81], "O108": [2.95, 1.66, 2.95], "O109": [6.58, 10.49, 9.0], "O110": [6.56, 2.34, 9.05], "O111": [1.36, 9.09, 6.71], "Sb112": [5.12, 9.12, 1.51]}}, "gap_in_hse06_ev": 5.74, "gap_in_r2scan_ev": 4.64, "levels": [{"charges": "+1/0", "above_valence_edge_in_hse06_ev": 3.36, "below_conduction_edge_in_hse06_ev": 2.38, "above_valence_edge_in_r2scan_ev": 2.49}, {"charges": "0/−1", "above_valence_edge_in_hse06_ev": 2.66, "below_conduction_edge_in_hse06_ev": 3.08, "above_valence_edge_in_r2scan_ev": 1.9}, {"charges": "+1/−1", "above_valence_edge_in_hse06_ev": 3.01, "below_conduction_edge_in_hse06_ev": 2.73, "above_valence_edge_in_r2scan_ev": 2.2}], "vertical_levels": [{"from_charge": "+1", "to_charge": "0", "above_valence_edge_in_hse06_ev": 5.11, "below_conduction_edge_in_hse06_ev": 0.63}, {"from_charge": "0", "to_charge": "+1", "above_valence_edge_in_hse06_ev": 1.57, "below_conduction_edge_in_hse06_ev": 4.17}, {"from_charge": "0", "to_charge": "−1", "above_valence_edge_in_hse06_ev": 4.28, "below_conduction_edge_in_hse06_ev": 1.46}, {"from_charge": "−1", "to_charge": "0", "above_valence_edge_in_hse06_ev": 1.26, "below_conduction_edge_in_hse06_ev": 4.48}], "u_by_charge_in_hse06_ev": {"0": -0.7}, "states_in_hse06": [{"charge": "+1", "unpaired_electrons": 0, "lowest_of_the_charges_tried_at_fermi_levels": "below 3.01 eV", "formation_energy_in_r2scan_ev": 5.52, "correction_included_in_hse06_ev": 0.03, "bonds_of_the_added_Sb": "O at 1.96, O at 1.97, O at 1.97, O at 1.99, O at 2.00, O at 2.08 Å", "unpaired_electrons_tried_in_either_method": [0], "starts": {"HSE06": 1, "r²SCAN": 7}, "largest_force_ev_per_angstrom": 0.024, "relaxed_positions_of_atoms_that_moved_over_0.15_angstrom": {"O74": [4.16, 7.61, 0.69], "O83": [5.24, 8.37, 3.32]}}, {"charge": "0", "unpaired_electrons": 1, "carriers": "on or beside the defect", "formation_energy_in_r2scan_ev": 8.01, "bonds_of_the_added_Sb": "O at 2.02, O at 2.05, O at 2.07, O at 2.17, O at 2.17, O at 2.25 Å", "atoms_with_most_spin": [{"atom": "Sb112", "spin": 0.34}, {"atom": "O74", "spin": 0.14, "from_the_added_atom_angstrom": 2.2, "bonds": "Al at 1.77, Al at 1.87, Sb at 2.17 Å"}, {"atom": "O95", "spin": 0.11, "from_the_added_atom_angstrom": 2.2, "bonds": "Al at 1.74, Al at 1.74, Sb at 2.25 Å"}, {"atom": "O83", "spin": 0.11, "from_the_added_atom_angstrom": 2.2, "bonds": "Al at 1.81, Al at 2.06, Hf at 2.16, Sb at 2.17 Å"}], "unpaired_electrons_tried_in_either_method": [1], "starts": {"HSE06": 1, "r²SCAN": 12}, "largest_force_ev_per_angstrom": 0.012, "relaxed_positions_of_atoms_that_moved_over_0.15_angstrom": {"O74": [4.11, 7.56, 0.39]}}, {"charge": "−1", "unpaired_electrons": 0, "carriers": "on or beside the defect", "lowest_of_the_charges_tried_at_fermi_levels": "above 3.01 eV", "formation_energy_in_r2scan_ev": 9.91, "correction_included_in_hse06_ev": 0.2, "bonds_of_the_added_Sb": "O at 2.06, O at 2.10, O at 2.13, O at 2.31, O at 2.41, O at 2.48 Å", "unpaired_electrons_tried_in_either_method": [0, 2], "starts": {"HSE06": 2, "r²SCAN": 19}, "largest_force_ev_per_angstrom": 0.014, "relaxed_positions_of_atoms_that_moved_over_0.15_angstrom": {"Al3": [4.46, 9.78, 4.6], "Al22": [3.41, 9.47, 9.65], "O53": [2.65, 7.44, 2.52], "O62": [3.23, 8.77, 5.29], "O68": [5.68, 10.33, 5.73], "O74": [3.98, 7.67, 0.0], "O78": [1.95, 8.42, 9.79], "O83": [5.09, 8.32, 3.85], "O95": [4.04, 10.51, 3.1]}}]}